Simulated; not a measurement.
{"formula": "MnIn2TiO6", "space_group": "R3", "property": "electric field gradients and quadrupole couplings", "method": {"name": "r²SCAN+U (U = 1.7 eV on Mn and 1.4 eV on Ti)", "program": "dft", "known_error": "In our tests on 74 crystals, none a known magnet or with a U, 83 quadrupole couplings lay typically 10% from the measured ones, but small ones can be far off, and in four salts with nearly degenerate d orbitals Fe's Mössbauer splittings were mostly 1.6 to 3 times too large."}, "notes": ["The gradients are for atoms at rest. Vzz is the tensor's principal value of largest size. A coupling is the size of eQVzz/h, for the isotope's tabulated quadrupole moment Q (Stone, IAEA, INDC(NDS)-0833, 2021). A site's number counts its element's sites in the structure's order.", "Spin–orbit coupling is left out, which can move the gradients at and beside In. In our tests it moved some heavy elements' by next to nothing, and Bi's in Bi₂Se₃ by over half.", "The gradients are those of the magnetic state, whose order, uneven filling of the orbitals or slight distortion can give a site a gradient or an asymmetry that the structure's symmetry forbids. Where it makes a site's atoms differ, the largest is given. An NQR line leaves out the hyperfine field of that order, which would split it.", "The remaining notes are on the crystal's structure and ground state.", "In our tests on oxides of divalent Mn or Ni, the gap in r²SCAN with a U was mostly too narrow, by up to 1.8 eV.", "r²SCAN+U can choose the wrong magnetic order, or give one to a crystal that really has none."], "caution": "Some of these results are doubtful; see the notes after them.", "structure": {"cell": {"a": 5.357, "c": 14.28}, "sites": [["Mn", "3a", 0, 0, 0], ["In", "3a", 0, 0, 0.2196], ["In", "3a", 0, 0, 0.7201], ["Ti", "3a", 0, 0, 0.5086], ["O", "9b", 0.0075, 0.7182, 0.6071], ["O", "9b", 0.0333, 0.3328, 0.1141]], "relaxed_in": "r²SCAN+U (U = 1.7 eV on Mn and 1.4 eV on Ti)", "starting_structure": "a calculated one from the Alexandria database"}, "values": {"sites": {"Mn": {"Vzz_1e21_V_per_m2": 3.24, "asymmetry": 0.0, "isotope": "55Mn", "quadrupole_coupling_size_MHz": 25.9, "highest_NQR_line_MHz": 7.76}, "In1": {"Vzz_1e21_V_per_m2": 8.34, "asymmetry": 0.0, "Vzz_axis": "along c", "isotope": "115In", "quadrupole_coupling_size_MHz": 156, "highest_NQR_line_MHz": 26.0}, "In2": {"Vzz_1e21_V_per_m2": 1.87, "asymmetry": 0.0, "Vzz_axis": "along c", "isotope": "115In", "quadrupole_coupling_size_MHz": 34.8, "highest_NQR_line_MHz": 5.8}, "Ti": {"Vzz_1e21_V_per_m2": 1.88, "asymmetry": 0.0, "isotope": "49Ti", "quadrupole_coupling_size_MHz": 11.2, "highest_NQR_line_MHz": 2.41}, "O1": {"Vzz_1e21_V_per_m2": 3.29, "asymmetry": 1.0, "isotope": "17O", "quadrupole_coupling_size_MHz": 2.04, "highest_NQR_line_MHz": 0.539}, "O2": {"Vzz_1e21_V_per_m2": 3.76, "asymmetry": 0.61, "isotope": "17O", "quadrupole_coupling_size_MHz": 2.33, "highest_NQR_line_MHz": 0.657}}}, "ground_state": {"method": "r²SCAN+U", "program": "dft", "energy_above_hull_meV_per_atom": 54, "magnetic_order": "ferromagnetic", "kind_of_order_is_decided_in_this_method": false}, "notes_on_the_results": {"notes": ["By Löwdin's projections, In1's p orbital along the axis of Vzz holds 0.39 electrons, and the two across it 0.41 each on average; In2's p orbital along the axis of Vzz holds 0.39 electrons, and the two across it 0.41 each on average. These counts move charge from anions to cations, so they compare only between sites with like neighbours, and to about 0.03 electron. In our tests an imbalance of under 0.2 electron followed the gradient poorly.", "Where the asymmetry is near 1, Vzz's sign and axis say little.", "The remaining notes are on the crystal's structure and ground state.", "The magnetic order is undecided, since the lowest states are too close to rank with confidence.", "The gap depends on the order: in r²SCAN+U and on the same k-points, another state, with opposed spins and no net moment, has a gap that is 0.29 eV wider."]}, "run_times": {"this_property": ["r²SCAN+U single point with electric field gradients (10 atoms, 392 k-points, spin-polarised): 19 s on 16 vCPUs (AMD EPYC).", "r²SCAN+U single point (10 atoms, 392 k-points, spin-polarised): 19 s on 16 vCPUs (AMD EPYC).", "Together these used 10 vCPU-minutes."]}}